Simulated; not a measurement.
{"formula": "HfSnO4", "space_group": "Cmmm", "property": "electronic permittivity and Born charges", "method": {"name": "HSE06 perturbation theory, with the ions held, on the structure from r²SCAN", "program": "dft", "known_error": "In our tests of HSE06 on 19 crystals without moments, the electronic permittivity was typically 2% from the measured one, and at worst 35% too low."}, "notes": ["The indices and the reflectance, at normal incidence, hold well below the gap and above the vibrations, and the polarisability is by Clausius and Mossotti's relation. A single permittivity is a mean over directions, and the single index and the reflectance follow from the mean electronic permittivity. The principal indices are listed lowest first, and the birefringence is their spread.", "Tensors have x along a and y in the plane of a and b, and a Born tensor is that of the atom at its site's listed position, with a row for each direction of the field. An element's sites are numbered in the structure's order.", "The structure's stability wasn't tested in HSE06.", "The values leave out spin–orbit coupling.", "The remaining notes are on the crystal's structure and ground state.", "The gap in r²SCAN is typically 20 to 30% too narrow, by our tests."], "structure": {"cell": {"a": 6.779, "b": 6.831, "c": 3.201}, "sites": [["Hf", "2a", 0, 0, 0], ["Sn", "2c", 0.5, 0, 0.5], ["O", "4h", 0.1957, 0, 0.5], ["O", "4i", 0, 0.3062, 0]], "relaxed_in": "r²SCAN", "starting_structure": "a calculated one, made by putting other elements into a structure from the Materials Project or the Crystallography Open Database and relaxing it with the learned potential PET-OMat"}, "values": {"electronic_permittivity": 3.96, "refractive_index": 1.99, "principal_refractive_indices": [1.947, 1.957, 2.067], "birefringence": 0.12, "reflectance_below_the_gap": 0.11, "electronic_polarisability_Å3_per_formula_unit": 8.8, "electronic_permittivity_tensor": [[3.79, 0, 0], [0, 3.83, 0], [0, 0, 4.27]], "born_charges_e": [{"site": "Hf", "mean": 5.33, "tensor": [[4.44, 0, 0], [0, 5.59, 0], [0, 0, 5.94]]}, {"site": "Sn", "mean": 4.46, "tensor": [[4.8, 0, 0], [0, 3.98, 0], [0, 0, 4.59]]}, {"site": "O1", "mean": -2.53, "tensor": [[-3.23, 0, 0], [0, -1.35, 0], [0, 0, -3.01]]}, {"site": "O2", "mean": -2.36, "tensor": [[-1.4, 0, 0], [0, -3.43, 0], [0, 0, -2.25]]}]}, "ground_state": {"method": "r²SCAN", "program": "dft", "energy_above_hull_meV_per_atom": 26, "magnetic_order": "none"}, "run_times": {"this_property": ["HSE06 single point (6 atoms, 45 k-points): 6 s on 16 vCPUs (AMD EPYC).", "HSE06 DFPT permittivity and Born charges with their ground state (6 atoms, 45 k-points, 96-point k-mesh for the field's response in a reduced basis, 360-point k-mesh for the sum of the electric susceptibility, 36-point k-mesh for the exact exchange in that response): 5.5 min on 16 vCPUs (AMD EPYC).", "Together these used 89 vCPU-minutes."]}}